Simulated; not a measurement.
{"formula": "HfVCo", "space_group": "Amm2", "property": "Bader charges", "method": {"name": "r²SCAN, with Bader's analysis of the density", "program": "our DFT code", "known_error": "In our tests on over 100 crystals, our DFT code's and VASP's mean charges of an element differed by 0.01 e in the median, and by about 0.3 e at most, in perchlorates, where our DFT code's match a calculation with all the electrons."}, "notes": ["Sites are numbered by element in the order of the structure's list, and are given only where an element's atoms differ by 0.05 e or more.", "A Bader charge is not an oxidation state: in a salt it's usually smaller, and in an alloy it also counts how the atoms share the space.", "Our own script averages the atoms' charges, and gives any maximum of the density on a bond between two like atoms of a non-metal or metalloid to those atoms.", "Electrons between the atoms, as in an electride, count as an atom's unless the density has a maximum there.", "The values leave out spin–orbit coupling.", "The remaining notes are on the crystal's structure and ground state.", "r²SCAN puts the magnetic metals Cr, Fe and Co too low in energy beside many of their compounds, so one that has been made can seem unstable, most of all where that element is among its competing phases.", "r²SCAN can give a metal moments that are too large, or that the real one lacks, and can choose the wrong order."], "structure": {"cell": {"a": 8.276, "b": 5.067, "c": 8.446}, "sites": [["Hf", "4c", 0.1963, 0, 0], ["Hf", "4c", 0.3178, 0, 0.3372], ["V", "2a", 0, 0, 0.4953], ["V", "2b", 0.5, 0, 0.8168], ["V", "4d", 0, 0.246, 0.2518], ["Co", "4c", 0.2528, 0, 0.6688], ["Co", "4e", 0.5, 0.2433, 0.0723]], "relaxed_in": "r²SCAN", "starting_structure": "a calculated one, made by putting other elements into a structure from the Materials Project or the Crystallography Open Database and relaxing it with the learned potential PET-OMat"}, "values": {"mean_charges_e": {"Hf": 1.22, "V": 0.02, "Co": -1.24}, "charges_of_unlike_sites_e": {"Hf1": 1.19, "Hf2": 1.25, "V1": -0.16, "V2": 0.49, "V3": -0.13, "Co1": -1.41, "Co2": -1.07}, "mean_basin_volumes_Å3": {"Hf": 14.7, "V": 13.5, "Co": 16.1}}, "ground_state": {"method": "r²SCAN", "program": "our DFT code", "energy_above_hull_meV_per_atom": 84, "magnetic_order": "antiferromagnetic"}, "notes_on_the_results": {"notes": ["The remaining notes are on the crystal's structure and ground state.", "Another structure of this formula, one from Alexandria in space group Imma, lies 24 meV per atom below the crystal."]}, "run_times": {"this_property": ["Our DFT code, r²SCAN single point with Bader charges (24 atoms, 240 k-points, spin-polarised): 2.9 min on 16 vCPUs (AMD EPYC)."]}}